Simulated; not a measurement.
{"material": "amorphous Sc₂O₃", "defect": "Mg in place of Sc", "method": "These results are calculated by density functional theory, in the hybrid HSE06 unless a key names another functional. The film is modelled by 6 periodic cells, with no surface, which were chosen from 11 for a low energy and a wide gap. First the learned potential PET-MAD-S 1.6 quenched them from the melt at about 300 K/ps, with springs to keep hot anions from pairing. r²SCAN then aged each by keeping whichever of over 100 local disturbances lowered it, and r²SCAN+rVV10 relaxed it to zero stress. Plain r²SCAN then relaxed its atoms once more. Each site is a random Sc atom of a cell. The film only relaxes about the defect, and isn't melted or annealed with it, so an impurity that was there during growth may be bonded otherwise. Our plane-wave PAW DFT code relaxed each charge at fixed volume and spin, first in r²SCAN (500 eV) from distorted starts and from the neighbouring charges' structures, and then in HSE06 (450 eV) from the best of those, at Γ. Spin–orbit coupling and zero-point motion are left out. Charged cells have Kumagai and Oba's correction, and vertical levels that of Gake et al., both in our own code, with the film's dielectric constants from perturbation theory in r²SCAN, at Γ in one to three of its cells.", "known_error": "In our tests, mostly on vacancies, H and main-group guests in oxides and nitrides, a site's thermodynamic level in HSE06 moved by 0.05 eV in VASP at the same structures (root mean square), by 0.2 in a cell four times as large, and by 0.2 with 60% more starts, which moved a mean of six sites by 0.1. Most hardly moved, and a few by 1 eV or more. Those starts moved HSE06's vertical levels by 0.4 eV, and formation energies in both HSE06 and r²SCAN by 0.2, apart from two sites in Si₃N₄. Where we compared them, HSE06's gaps of such cells lay from about 1.5 eV under measured ones (SiO₂ and AlN) to about 1 over (Nb₂O₅), so whether a level near an edge is in a real film's gap isn't settled.", "check_against_measurements": "In HSE06, eleven vertical levels in amorphous oxides were 0.9 eV from measured absorption, photoemission and detrapping energies (root mean square), which misses our bar of 0.6, though an absorption also has the attraction that these leave out. The error in a change was 1.2 eV, against 2.1 for predicting none. HSE06's thermodynamic levels in two silicate glasses failed against redox potentials in melts: under 80% of pairs were in order, and changes were worse than predicting none. A melt compensates each charge and these cells don't, and the errors follow the defect's charge, by about 1 eV for each unit.", "definitions": "A level is the Fermi level at which two relaxed charges are equal in energy, whatever barrier lies between them. A vertical level keeps the atoms of its first charge, and has no attraction between electron and hole. Each method's edges are its own highest filled and lowest empty levels of the same cell with nothing added. They can be tail states, and they and the film's own traps can lie on the miscoordinated atoms that a fast quench leaves. U is the level at which a charge gains an electron less that at which it loses one. It is given only at sites where every carrier is on or beside the defect, and the spin on the Mg changes in both steps with no bond between anions made or broken, so its mean needn't be the difference of the mean levels. A carrier counts as spread if under about half of it lies in a sphere of 15 atoms' volume. So small a cell can't hold a shallow, hydrogen-like state. A state with no unpaired electron is spin-restricted. Each method has its own state of each charge, which is the lowest that it found, except that one with a spread carrier has to be 0.7 eV lower to count, and one with a carrier trapped elsewhere 0.5 eV. Charges that weren't tried can be lower, as the film itself can trap further carriers. A bond is any contact within 0.45 Å of the covalent radii's sum that no third atom bridges at over 80°. Formation energies have the Fermi level at the method's own valence edge, and exchange atoms with hcp Mg and hcp Sc. They leave out what the glass itself gained, where undoing the defect shows a gain. If the Mg held all the change, its formal valence would be the charge plus 3. An atom's spin or share is that in its Voronoi cell.", "charges_tried": ["0", "−1"], "site": "6 of 6", "place_angstrom": [3.74, 8.54, 0.66], "bonds_of_the_Sc_that_was_there_in_r2scan": "O at 2.01, O at 2.01, O at 2.02, O at 2.14, O at 2.19, O at 2.23 Å", "the_host_cells_atoms_by_number_of_bonds_in_r2scan": {"O": {"3": 11, "4": 47, "5": 5}, "Sc": {"5": 11, "6": 26, "7": 5}}, "structure_before_relaxing_made_from_the_r2scan_host": {"lattice_angstrom": [[10.749, 0.004, 0.119], [0.006, 10.828, -0.389], [0.119, -0.389, 11.073]], "positions_angstrom": {"O1": [7.87, 3.09, 1.65], "O2": [8.05, 6.37, 4.39], "O3": [10.41, 5.9, 5.78], "O4": [9.61, 8.1, 2.52], "O5": [0.47, 0.42, 10.65], "O6": [5.82, 0.09, 9.94], "O7": [10.68, 8.54, 6.09], "O8": [8.49, 8.98, 4.66], "O9": [9.65, 0.44, 4.93], "O10": [7.33, 9.63, 2.13], "O11": [8.49, 6.71, 7.61], "O12": [3.04, 10.02, 10.82], "O13": [5.06, 10.69, 5.31], "O14": [1.41, 7.15, 3.74], "O15": [2.46, 1.36, 5.03], "O16": [10.0, 0.78, 2.23], "O17": [8.26, 1.19, 7.16], "O18": [8.86, 2.32, 9.85], "O19": [8.72, 3.81, 4.57], "O20": [0.76, 10.02, 3.03], "O21": [8.19, 4.95, 10.36], "O22": [0.47, 8.38, 8.57], "O23": [3.87, 9.91, 2.3], "O24": [2.87, 8.77, 5.28], "O25": [8.31, 9.67, 8.05], "O26": [4.74, 6.94, 1.35], "O27": [3.66, 5.22, 3.93], "O28": [5.63, 8.47, 4.0], "O29": [10.45, 9.1, -0.01], "O30": [10.24, 5.45, 3.1], "O31": [7.9, 7.93, 10.43], "O32": [3.59, 4.81, 8.78], "O33": [10.65, 6.36, 0.24], "O34": [5.71, 0.81, 1.76], "O35": [0.77, 2.86, 8.81], "O36": [5.37, 4.53, 0.22], "O37": [4.52, 6.53, 6.08], "O38": [5.31, 8.5, 7.76], "O39": [2.96, -0.4, 8.24], "O40": [6.33, 2.83, 9.13], "O41": [6.06, 6.21, 9.04], "O42": [3.1, 2.01, 10.81], "O43": [4.62, 3.0, 5.43], "O44": [2.4, 5.02, 1.35], "O45": [8.42, 0.02, 10.83], "O46": [0.68, 5.55, 8.78], "O47": [0.11, 0.12, 7.93], "O48": [1.96, 4.44, 5.77], "O49": [3.23, 2.32, 8.07], "O50": [1.15, 3.18, 3.33], "O51": [1.83, 8.14, 1.21], "O52": [6.68, 4.62, 6.57], "O53": [9.13, 4.09, 7.77], "O54": [2.13, 7.05, 7.15], "O55": [10.56, 2.51, 5.88], "O56": [5.52, 8.52, 10.67], "O57": [10.68, 3.56, 0.59], "O58": [6.91, 1.3, 4.12], "O59": [7.58, 6.55, 1.63], "O60": [3.23, 7.63, 9.7], "O61": [6.18, 4.54, 3.26], "O62": [4.07, 2.88, 2.43], "O63": [1.91, 1.2, 2.07], "Sc64": [10.06, 7.41, 4.41], "Sc65": [0.09, 4.18, 4.66], "Sc66": [9.51, 1.89, 0.65], "Sc67": [7.46, 0.83, 9.07], "Sc68": [2.32, 8.95, 3.33], "Sc69": [8.28, 4.92, 2.87], "Sc70": [6.18, 2.53, 2.78], "Sc71": [9.14, 7.6, 0.65], "Sc72": [4.33, 9.62, 9.21], "Sc73": [4.37, 3.19, 9.66], "Sc74": [5.67, 10.42, 3.31], "Sc75": [9.24, 10.09, 2.96], "Sc76": [8.39, 1.95, 5.29], "Sc77": [3.9, 1.34, 6.37], "Sc78": [4.17, 6.64, 8.16], "Sc79": [3.02, 3.25, 4.24], "Sc80": [0.97, 10.42, 0.84], "Sc81": [5.35, 4.88, 5.12], "Sc82": [6.25, 6.8, 0.02], "Sc83": [10.0, 2.2, 7.77], "Sc84": [7.33, 7.86, 3.26], "Sc85": [7.17, 3.7, -0.13], "Sc86": [10.22, 4.27, 10.02], "Sc87": [0.98, 6.3, 1.9], "Sc88": [4.82, 8.74, 5.77], "Sc89": [7.22, 7.95, 8.52], "Sc90": [1.62, 9.13, 6.96], "Sc91": [6.76, 10.26, 0.19], "Sc92": [7.28, 4.61, 8.44], "Sc93": [1.68, 3.15, 1.28], "Sc94": [10.01, 9.87, 9.41], "Sc95": [1.87, 1.11, 9.23], "Sc96": [1.27, 7.26, 10.09], "Sc97": [8.44, 5.31, 6.04], "Sc98": [4.36, 5.07, 1.99], "Sc99": [0.73, 1.2, 3.98], "Sc100": [2.01, 4.13, 7.79], "Sc101": [3.73, 1.02, 1.32], "Sc102": [9.27, 10.05, 6.22], "Sc103": [10.61, 6.81, 7.54], "Sc104": [2.6, 6.42, 5.29], "Mg105": [3.74, 8.54, 0.66]}}, "gap_in_hse06_ev": 5.51, "gap_in_r2scan_ev": 4.24, "levels": [{"charges": "0/−1", "above_valence_edge_in_hse06_ev": 0.75, "below_conduction_edge_in_hse06_ev": 4.76, "above_valence_edge_in_r2scan_ev": 0.14, "notes_on_hse06": ["Here the spin changes on the atoms beside the Mg, and hardly on the Mg itself."]}], "vertical_levels": [{"from_charge": "0", "to_charge": "−1", "above_valence_edge_in_hse06_ev": 2.46, "below_conduction_edge_in_hse06_ev": 3.05}], "states_in_hse06": [{"charge": "0", "unpaired_electrons": 1, "carriers": "on or beside the defect", "lowest_of_the_charges_tried_at_fermi_levels": "below 0.75 eV", "formation_energy_in_r2scan_ev": 4.67, "bonds_of_the_added_Mg": "O at 1.98, O at 1.99, O at 2.10, O at 2.18, O at 2.19, O at 2.23 Å", "atoms_with_most_spin": [{"atom": "O56", "spin": 0.52, "from_the_added_atom_angstrom": 2.1, "bonds": "Sc at 2.08, Mg at 2.10, Sc at 2.24, Sc at 2.34 Å"}, {"atom": "O31", "spin": 0.41, "from_the_added_atom_angstrom": 4.1, "bonds": "Sc at 2.06, Sc at 2.12, Sc at 2.28, Sc at 2.33 Å"}], "other_minima": [{"uncorrected_energy_over_this_in_hse06_ev": -0.34, "unpaired_electrons": 1, "carriers": "some trapped elsewhere in the film"}], "unpaired_electrons_tried_in_either_method": [1], "starts": {"HSE06": 4, "r²SCAN": 9}, "largest_force_ev_per_angstrom": 0.033, "relaxed_positions_of_atoms_that_moved_over_0.15_angstrom": {"O31": [7.72, 7.99, 10.48], "O56": [5.65, 8.41, 10.69], "Sc82": [6.14, 6.69, 0.07]}}, {"charge": "−1", "unpaired_electrons": 0, "lowest_of_the_charges_tried_at_fermi_levels": "above 0.75 eV", "formation_energy_in_r2scan_ev": 4.81, "correction_included_in_hse06_ev": 0.18, "bonds_of_the_added_Mg": "O at 1.95, O at 1.96, O at 2.00, O at 2.23, O at 2.24, O at 2.25 Å", "unpaired_electrons_tried_in_either_method": [0], "starts": {"HSE06": 1, "r²SCAN": 7}, "largest_force_ev_per_angstrom": 0.012, "relaxed_positions_of_atoms_that_moved_over_0.15_angstrom": {"Sc82": [6.15, 6.92, 0.07]}}]}